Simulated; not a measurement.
{"property": "migration barrier of a dopant or an impurity", "host": "SiO2", "host_structure": "α-quartz", "guest": "Cr", "defect": "interstitial Cr", "charge": 0, "unpaired_electrons": 4, "choice_of_charge": "A rough first look in r²SCAN tried the charges +3, +2, +1 and 0. This one was taken as the lowest of those over part of the gap. It needn't be the stable one at a given Fermi level.", "definition": "The highest point of the lowest path that was found on which the guest can travel without end in at least one direction, counted from the defect's lowest form (a form is a relaxed local minimum), at a fixed charge and spin. As for diffusion in equilibrium, the path needn't pass through that form, though a guest that starts there has to get out of it first. The guest may take a host atom's site while that atom stays beside it (within 3.3 Å for the lowest form, unless the path has a lower one, and about 4.7 Å on the way, or 0.3 Å more in the larger cell). It leaves out the energy to form the defect, and any trapping at others.", "method": "Plane-wave PAW DFT in our DFT code, on the host's r²SCAN lattice, with the supercell fixed and all atoms free. Forms were relaxed from many starts and joined by climbing-image elastic bands, in r²SCAN at 420 eV, in 72 sites with one mean-value k-point. The search then went on from its low forms and hops in 243 sites with the Γ point. In all it took 155 relaxations and 150 bands in r²SCAN. r²SCAN's barrier is from single points on the deciding structures, at 520 eV with one mean-value k-point. HSE06's adds to each of those the change from r²SCAN to HSE06 in the 72-site cell, where both relaxed the forms and the bands. HSE06 had no search of its own. The number of unpaired electrons was held, and a path on which it changes could be lower. There is no zero-point, thermal, spin–orbit or added dispersion term.", "known_errors": "Against measured barriers of interstitials, r²SCAN missed 13 in covalent semiconductors, mostly silicon, by 0.11 eV on average (at worst 0.75 too low); 5 of H, Li and He in TiO₂, SnO₂ and In₂O₃ by 0.42 eV on average (at worst 1.15 too low); and 10 loosely measured ones, most in nitrides, by 0.43 eV on average (at worst 1.15 too low). HSE06 did about as well. None was of a halogen or in HfO₂, ZrO₂ or Al₂O₃, and a measured barrier can include trapping or be along a harder direction. The search can miss a lower form or path. A second one, with other random starts and twice the effort, moved 3 of 97 barriers by over 0.1 eV. VASP, on the same structures, came within 0.02 eV of 18 r²SCAN barriers of closed-shell defects in hosts with a gap, on average, and 0.11 at worst.", "migration_barrier_eV": {"r2SCAN": 0.98, "HSE06": 1.0}, "r2SCAN_barrier_is_for_travel": "along [0 0 1]", "directions": {"about": "These are r²SCAN's as relaxed, and those by extent count from form A. Directions and planes are in the conventional cell, and stand for their equivalents, which together may span more dimensions than one path does. All but the lowest had a lighter search, and so are upper bounds.", "r2SCAN_barriers_by_extent_of_travel_eV": {"along [0 0 1]": 0.98, "in all three dimensions": 1.04}}, "path": {"about": "Structures and energies here are r²SCAN's as relaxed, before the final single points, and energies count from form A. A letter stands for all of a form's copies by symmetry, and a hop may be taken either way. Up to five of the lowest forms are listed, with those on the path. Other atoms than those named may lie well off their sites.", "forms": {"A": {"r2SCAN_energy_eV": 0.0, "is": "Cr between the sites. Nearest to the guest are 1 O at 1.90 Å, 1 O at 2.13 Å and 1 Si at 2.38 Å."}, "B": {"r2SCAN_energy_eV": 0.16, "is": "Cr between the sites. Nearest to the guest are 1 O at 1.91 Å, 1 O at 2.12 Å and 1 Si at 2.36 Å."}, "C": {"r2SCAN_energy_eV": 0.19, "is": "Cr between the sites. Nearest to the guest are 1 O at 1.90 Å, 1 O at 2.14 Å and 1 Si at 2.36 Å."}, "D": {"r2SCAN_energy_eV": 0.38, "is": "Cr between the sites, with a displaced O atom 3.1 Å from it. Nearest to the guest are 1 O at 1.90 Å, 2 O at 2.24 to 2.32 Å and 1 Si at 2.33 Å."}, "E": {"r2SCAN_energy_eV": 0.46, "is": "Cr between the sites. Nearest to the guest are 1 O at 1.84 Å and 1 O at 2.15 Å."}, "F": {"r2SCAN_energy_eV": 0.62, "is": "Cr between the sites. Nearest to the guest are 1 O at 1.92 Å and 1 O at 2.17 Å."}, "G": {"r2SCAN_energy_eV": 0.74, "is": "Cr between the sites. Nearest to the guest are 2 O at 1.95 to 2.09 Å and 1 Si at 2.38 Å."}, "H": {"r2SCAN_energy_eV": 0.8, "is": "Cr between the sites. Nearest to the guest are 2 O at 2.03 to 2.08 Å, 2 Si at 2.46 to 2.53 Å and 1 O at 2.47 Å."}}, "hops": [{"hop": 1, "between": ["A", "C"], "largest_moves": "Cr by 1.7 Å", "r2SCAN_energies_along_it_eV": [0.0, 0.23, 0.98, 0.81, 0.57, 0.26, 0.19], "is_the_highest": true, "its_moments_or_occupations_change_on_the_way": true}, {"hop": 2, "between": ["C", "B"], "largest_moves": "Cr by 0.7 Å and O by 0.6 Å", "r2SCAN_energies_along_it_eV": [0.19, 0.21, 0.26, 0.19, 0.16]}, {"hop": 3, "between": ["B", "D"], "largest_moves": "Cr by 1.6 Å", "r2SCAN_energies_along_it_eV": [0.16, 0.2, 0.35, 0.52, 0.56, 0.57, 0.58, 0.58, 0.55, 0.41, 0.38]}, {"hop": 4, "between": ["D", "E"], "largest_moves": "Cr by 1.3 Å and O by 1.1 Å", "r2SCAN_energies_along_it_eV": [0.38, 0.41, 0.5, 0.57, 0.54, 0.5, 0.47, 0.46]}, {"hop": 5, "between": ["G", "E"], "largest_moves": "Cr by 1.8 Å", "r2SCAN_energies_along_it_eV": [0.74, 0.86, 0.8, 0.76, 0.76, 0.52, 0.46]}, {"hop": 6, "between": ["H", "G"], "largest_moves": "O by 0.5 Å", "r2SCAN_energies_along_it_eV": [0.8, 0.8, 0.8, 0.75, 0.74]}, {"hop": 7, "between": ["H", "F"], "largest_moves": "Cr by 1.1 Å and O by 0.9 Å", "r2SCAN_energies_along_it_eV": [0.8, 0.93, 0.77, 0.72, 0.62]}, {"hop": 8, "between": ["A", "F"], "largest_moves": "O by 1.6 Å", "r2SCAN_energies_along_it_eV": [0.0, 0.11, 0.45, 0.77, 0.67, 0.62]}], "a_sequence_of_hops_that_repeats": [1, 2, 3, 4, 5, 6, 7, 8], "at_the_highest_saddle": "Nearest to the guest are 2 O at 1.97 to 2.04 Å."}, "r2SCAN_as_relaxed_by_sites_in_the_supercell_eV": {"72": 0.88, "243": 0.98, "72, for the larger cell's form and saddle": 0.74}, "structures": {"about": "The cells are the host's r²SCAN ones. The atoms are those within 4.5 Å of the guest, in Å from it, as r²SCAN relaxed them. The saddle needn't lie beside the lowest form.", "space_group": "P3_221 (154)", "conventional_cell_ang": [[4.921, 0.0, 0.0], [-2.46, 4.262, 0.0], [0.0, 0.0, 5.416]], "supercell_ang": [[-7.381, 12.785, 0.0], [-7.381, -12.785, 0.0], [0.0, 8.523, 16.249]], "lowest_form": ["Cr 0.00 0.00 0.00", "O -0.09 1.77 0.70", "O -0.06 -2.08 -0.43", "Si 1.06 1.65 -1.34", "O 1.07 -1.50 1.80", "O -2.16 0.42 1.38", "Si -1.66 1.91 0.91", "O -1.98 -1.02 -1.77", "Si 1.03 -2.68 0.68", "Si -1.52 -2.42 -1.13", "O 2.91 0.28 1.31", "Si 2.02 -0.35 2.50", "O 2.49 2.10 -0.61", "O 1.47 1.04 -2.84", "O -2.51 2.27 -0.42", "O 1.05 0.71 3.19", "O 0.40 3.10 -1.75", "O 2.95 -0.97 -1.84", "O 2.43 -2.87 -0.05", "O -2.49 -2.89 0.05", "Si 3.42 1.65 0.61", "Si 2.19 -0.36 -3.15", "Si -3.02 -0.34 2.53", "O -1.83 3.04 2.05", "O 1.15 -1.48 -3.67", "Si -2.92 -0.36 -2.93", "O -2.01 -0.97 3.62", "O 0.48 -4.04 1.30", "Si 3.46 -2.35 -1.20", "O -1.38 -3.52 -2.28", "O -3.81 0.79 -2.24"], "highest_saddle": ["Cr 0.00 0.00 0.00", "O -1.56 -1.15 0.38", "O 1.85 0.85 -0.01", "O 1.74 -1.46 -1.27", "Si -2.51 -0.40 -0.84", "O 0.61 1.41 2.25", "O 0.46 -2.14 1.74", "Si 1.66 2.02 1.16", "Si -0.99 1.41 -2.28", "Si 2.77 -0.36 -0.67", "Si -1.01 -2.51 1.13", "O -2.03 0.06 -2.34", "O -0.92 2.77 -1.30", "O -1.89 2.04 1.74", "O 0.49 1.22 -3.02", "Si -0.87 1.62 2.92", "O -3.40 0.69 -0.03", "O 1.07 3.31 0.45", "O -0.90 -3.64 0.00", "O 3.63 -0.97 0.53", "O -1.35 0.23 3.59", "Si 1.59 -2.61 -2.43", "Si 0.06 3.88 -0.72", "Si -3.37 1.82 1.12", "O -3.47 -1.67 -1.21", "O 3.67 0.22 -1.85", "O 0.54 -2.11 -3.54", "Si 1.49 -2.62 2.91", "O -1.96 -2.95 2.33", "O 3.08 2.27 1.84", "O 1.07 -3.97 -1.74"]}, "warnings_in_any_run_including_those_set_aside": {"cutoff_below_recommended": "The cutoff of 420 eV is below the recommended 500 eV.", "changed_orbitals": "An atom's p, d or f electrons moved to other orbitals or atoms between two SCF runs.", "changed_spin": "The magnetic moment of an atom or the cell changed by 0.3 Bohr magnetons between two SCF runs.", "neb_electronic_states": "The barrier may be based on energies from two different electronic states.", "neb_end_point": "The last end point has a residual force of 3.11 eV/Å, so the barrier from this end point is underestimated.", "barrier_in_doubt": "The path is highest at an end point, so it has no barrier, to the accuracy of force_tolerance."}, "run_times": ["a first look at one charge, with several r²SCAN relaxations side by side, in our DFT code (73 atoms): 420 s on 16 vCPUs (AMD EPYC).", "a stretch of the search, which is many r²SCAN relaxations and elastic bands, in our DFT code, 10 runs (73 to 244 atoms): 1,160 to 7,467 s each on 16 vCPUs (AMD EPYC).", "r²SCAN single point, in our DFT code, 4 runs (73 atoms): 12 to 27 s each on 16 vCPUs (AMD EPYC).", "r²SCAN single point, at the higher cutoff and on the finer mesh, in our DFT code, 9 runs (244 atoms): 81 to 133 s each on 16 vCPUs (AMD EPYC).", "relaxations in r²SCAN and then in HSE06, in our DFT code, 3 runs (73 atoms): 124 to 140 s each on 16 vCPUs (AMD EPYC).", "elastic bands in r²SCAN and then in HSE06, with their ends' relaxations, in our DFT code, 6 runs (73 atoms): 770 to 948 s each on 16 vCPUs (AMD EPYC).", "HSE06 single point, in our DFT code (73 atoms): 65 s on 16 vCPUs (AMD EPYC)."]}